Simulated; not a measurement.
{"formula": "BaCaAgAu", "space_group": "Amm2", "property": "plasma frequency and Fermi velocity", "method": {"name": "r²SCAN", "program": "The DFT code and BoltzTraP2 26.3.1", "known_error": "In our tests on 28 metals, its plasma frequencies missed the measured ones by 13% in the median and were mostly too high, most of all in the magnets Fe and FeSn, at 1.7 and 2.6 times the measured."}, "notes": ["BoltzTraP2 interpolated the bands from 268 irreducible k-points. The sums over the Fermi surface are at 300 K, without spin–orbit coupling. The plasma frequency is Drude's, unscreened. All electrons are taken to have one mean free path λ, which isn't calculated. Correlations that make electrons heavier are left out."], "structure": {"cell": {"a": 4.725, "b": 4.348, "c": 11.887}, "sites": [["Ba", "2a", 0, 0, 0], ["Ca", "2b", 0.5, 0, 0.2781], ["Ag", "2b", 0.5, 0, 0.5824], ["Au", "2a", 0, 0, 0.7231]], "relaxed_in": "r²SCAN", "starting_structure": "a calculated one from the Alexandria database"}, "values": {"plasma_frequency_eV": 3.84, "rms_fermi_velocity_1e5_m_per_s": 5.1, "resistivity_times_mean_free_path_1e-16_ohm_m2": 18.5, "lowest_plasma_frequency_eV": 2.94, "highest_plasma_frequency_eV": 4.45, "resistivity_times_mean_free_path_along_best_axis_1e-16_ohm_m2": 15.2, "resistivity_times_mean_free_path_along_worst_axis_1e-16_ohm_m2": 29.8}, "ground_state": {"method": "r²SCAN", "program": "dft", "energy_above_hull_meV_per_atom": 53, "magnetic_order": "none"}, "notes_on_the_results": {"notes": ["The plasma frequency is 4.45 eV along a, 3.99 along b and 2.94 along c, with a root mean square of 3.84. On their own k-mesh, these sums have 0.66 states per eV and atom at the Fermi level.", "The resistivity times λ is 15.2 × 10⁻¹⁶ Ω m² along a, 15.9 along b and 29.8 along c, with a harmonic mean of 18.5."]}, "run_times": {"this_property": ["r²SCAN single point with band energies, 3 runs (4 atoms, 420 k-points): from 19 s (bands at 116 k-points) to 38 s (bands at 320 k-points) on 4 vCPUs (AMD EPYC), summing to 77 s.", "BoltzTraP2, band interpolation and Boltzmann transport, 2 runs (4 atoms, 3 bands): 7 s (268 irreducible k-points) and 8 s (116 irreducible k-points) on 4 vCPUs (AMD EPYC).", "Together these used 6.1 vCPU-minutes."]}}